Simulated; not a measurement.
{"formula": "Zn2GeF6", "space_group": "P-31m", "property": "electric field gradients and quadrupole couplings", "method": {"name": "r²SCAN", "program": "dft", "known_error": "In our tests on 74 crystals, 83 quadrupole couplings of various elements lay typically 10% from the measured ones, and within 25% four times in five, though small ones can be far off."}, "notes": ["The gradients are for atoms at rest. Vzz is the tensor's principal value of largest size. A coupling is the size of eQVzz/h, for the isotope's tabulated quadrupole moment Q (Stone, IAEA, INDC(NDS)-0833, 2021).", "The remaining notes are on the crystal's structure and ground state.", "The gap of a halide in r²SCAN is typically 25 to 35% too narrow, by our tests."], "values": {"sites": {"Zn": {"Vzz_1e21_V_per_m2": 1.31, "asymmetry": 0.0, "Vzz_axis": "along c", "isotope": "67Zn", "quadrupole_coupling_size_MHz": 3.86, "highest_NQR_line_MHz": 1.16}, "Ge": {"Vzz_1e21_V_per_m2": -0.23, "asymmetry": 0.0, "isotope": "73Ge", "quadrupole_coupling_size_MHz": 1.08, "highest_NQR_line_MHz": 0.179}, "F": {"Vzz_1e21_V_per_m2": -7.57, "asymmetry": 0.38}}}, "structure": {"cell": {"a": 5.279, "c": 4.768}, "sites": [["Zn", "2c", "1/3", "2/3", 0], ["Ge", "1b", 0, 0, 0.5], ["F", "6k", 0.351, 0, 0.2282]], "relaxed_in": "r²SCAN", "starting_structure": "a calculated one from the Alexandria database"}, "ground_state": {"method": "r²SCAN", "program": "dft", "energy_above_hull_meV_per_atom": 108, "magnetic_order": "none"}, "run_times": {"this_property": ["r²SCAN single point with electric field gradients (9 atoms, 392 k-points): 8 s on 4 vCPUs (AMD EPYC)."]}}